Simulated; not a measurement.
{"formula": "CsRbRu2S4", "space_group": "Cm", "property": "Bader charges", "method": {"name": "r²SCAN+rVV10, with Bader's analysis of the density", "program": "our DFT code", "known_error": "In our tests on over 100 crystals, our DFT code's and VASP's mean charges of an element differed by 0.01 e in the median, and by about 0.3 e at most, in perchlorates, where our DFT code's match a calculation with all the electrons."}, "notes": ["Sites are numbered by element in the order of the structure's list, and are given only where an element's atoms differ by 0.05 e or more.", "A Bader charge is not an oxidation state: in a salt it's usually smaller, and in an alloy it also counts how the atoms share the space.", "Our own script averages the atoms' charges, and gives any maximum of the density on a bond between two like atoms of a non-metal or metalloid to those atoms.", "The remaining notes are on the crystal's structure and ground state.", "r²SCAN+rVV10 can choose the wrong magnetic order, or give one to a crystal that really has none."], "caution": "The crystal's structure or ground state is in some doubt; see the notes after the results.", "structure": {"cell": {"a": 12.644, "b": 5.406, "c": 6.923, "beta": 116.89}, "sites": [["Cs", "2a", 0, 0, 0], ["Rb", "2a", 0.3398, 0, 0.2801], ["Ru", "4b", 0.1661, 0.2502, 0.6353], ["S", "2a", 0.0053, 0, 0.5142], ["S", "2a", 0.3258, 0, 0.7533], ["S", "2a", 0.6569, 0, 0.3689], ["S", "2a", 0.678, 0, 0.9048]], "relaxed_in": "r²SCAN+rVV10", "starting_structure": "a calculated one from the Open Quantum Materials Database"}, "values": {"mean_charges_e": {"Cs": 0.8, "Rb": 0.83, "Ru": 0.56, "S": -0.68}, "charges_of_unlike_sites_e": {"S1": -0.71, "S2": -0.7, "S3": -0.66, "S4": -0.67}, "mean_basin_volumes_Å3": {"Cs": 34.5, "Rb": 27.6, "Ru": 17.1, "S": 28.7}}, "ground_state": {"method": "r²SCAN+rVV10", "program": "our DFT code", "energy_above_hull_meV_per_atom": 93, "magnetic_order": "antiferromagnetic"}, "notes_on_the_results": {"notes": ["The remaining notes are on the crystal's structure and ground state.", "The crystal's relaxation began in space group Imm2 with 8 atoms in the primitive cell, and didn't keep that symmetry.", "Calculated moments can open a gap as narrow as this crystal's in one that is really a metal, as r²SCAN's do in TaSe₂, though a real gap may also be wider.", "The ground state leaves out spin–orbit coupling, which is strong on Ru, and can change or remove the moments, and with them the order and any gap."]}, "run_times": {"this_property": ["Our DFT code, r²SCAN+rVV10 single point with Bader charges (16 atoms, 240 k-points, spin-polarised): 2.7 min on 16 vCPUs (Intel Xeon)."]}}